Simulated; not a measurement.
{"formula": "NaCdVO4", "space_group": "Cmcm", "property": "spin–orbit splittings at the band edges", "method": {"name": "r²SCAN with spin–orbit coupling", "program": "dft", "known_error": "In our tests on 11 semiconductors with no atom heavier than tellurium, r²SCAN's split-off energies were typically 5% under the measured ones (in Carrier and Wei, arXiv:cond-mat/0403409), while its gaps are usually too narrow, and its spin splittings have had only one test against measurement (Sakano et al., arXiv:1205.3005)."}, "notes": ["The bands, and so the gap, were made self-consistent with spin–orbit coupling, with no atom moved.", "The crystal has an inversion, which with time reversal keeps every level twofold, so no band's spins are split.", "Coordinates of k are in the reciprocal axes of the conventional cell.", "The remaining notes are on the crystal's structure and ground state.", "In a chromate or an alkali metal's vanadate, the gap in r²SCAN can be too wide, as four were by 15 to 23% in our tests."], "caution": "The crystal's structure or ground state is in some doubt; see the notes after the results.", "structure": {"cell": {"a": 6.035, "b": 9.282, "c": 6.791}, "sites": [["Na", "4a", 0, 0, 0], ["Cd", "4c", 0, 0.3205, 0.25], ["V", "4c", 0, 0.6402, 0.25], ["O", "8f", 0, 0.2508, 0.5458], ["O", "8g", 0.2263, 0.5294, 0.25]], "relaxed_in": "r²SCAN", "starting_structure": "a calculated one from the Materials Project"}, "values": {"r²SCAN_gap_without_the_coupling_eV": 3.22, "r²SCAN_gap_with_the_coupling_eV": 3.22, "valence_top_at": "zone-boundary point k = (0, 1, 0)", "conduction_bottom_at": "near k = (0, 0.38, 0)", "valence_spin_splitting_meV": 0, "valence_spin_splitting_coefficient_α_eV_Å": 0, "conduction_spin_splitting_meV": 0, "conduction_spin_splitting_coefficient_α_eV_Å": 0}, "ground_state": {"method": "r²SCAN", "program": "dft", "energy_above_hull_meV_per_atom": 63, "magnetic_order": "none"}, "notes_on_the_results": {"notes": ["Without the coupling, neither edge is a threefold level that lies clear of the other bands, so no split-off energy is given.", "The remaining notes are on the crystal's structure and ground state.", "The crystal lies 63 meV per atom above another structure of this formula, one from the Materials Project in space group Cmcm too but with its atoms arranged differently."]}, "run_times": {"this_property": ["r²SCAN+SOC single point with band energies (14 atoms, 48 k-points, with a search for the band edges over many further k-points): 12 s on 16 vCPUs (AMD EPYC)."]}}